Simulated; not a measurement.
{"film": "amorphous InGaZnO₄ of low density (5.53 g/cm³)", "defect": "one H in an oxygen vacancy", "method": "Plane-wave PAW DFT in VASP 6.6.1, with the potentials In_d, Ga_d_GW, Zn, O and H, at 450 eV, in a periodic amorphous cell of about 72 metal atoms, made self-consistent at the one k-point (¼, ¼, ¼). Each run begins with a rough one in PBEsol, which in a charged cell gives a BRMIX warning, as it starts from neutral atoms. Every run is a single point at a structure that r²SCAN relaxed in our DFT code, in a cell that a learned potential had quenched. A defect's structure is a minimum from a search about one site. It needn't be the lowest there, nor its charge the stable one. The cell has one defect for about 100 O, and a uniform background cancels any charge. Its O are matched to the perfect film's by the least movement, which also names any vacant site, and a distance from the defect is from the nearest of that site and its H. r²SCAN and LAK are meta-GGAs, and HSE06 is a screened hybrid. A quadrupole coupling, as NMR sees it, is C_Q = eQV_zz/h, where V_zz is the largest principal value in size of the electric field gradient at the nucleus, with the atoms at rest and no spin. η is that tensor's asymmetry, from 0 to 1, and near 1 the sign of C_Q means little. Q is 2.85783 for ²H, −25.58 for ¹⁷O, 772 for ¹¹⁵In, 107 for ⁷¹Ga and 122 for ⁶⁷Zn, in mb (Pyykkö, Mol. Phys. 116, 1328, 2018), the last good to 8%. The cores are frozen, so their polarisation is left out. The atoms described are any H, any hydroxyl's O, the nearest metal to any H on metal and, where electrons are trapped, the nearby metal or pair of metals whose spheres gain most s electrons in r²SCAN. Beside an H, those must also match the metals that hold the electrons in our DFT code. If that leaves no O or no metal, the most changed one is added, which is that within 4 Å whose 1s level the defect moves most, up or down. In, Ga and Zn count as bonded to O within 2.65, 2.35 and 2.5 Å, and to H within 2.45, 2.2 and 2.25, and H to O within 1.3.", "film's_making": "The film is modelled by 8 cubic, periodic and stoichiometric cells of 168 atoms, with no surface and no hydrogen of their own. A learned potential cooled each from a melt, at 10 K/ps from 1,900 to 700 K, in a swollen box that it then released, which left it less dense, with wider voids. r²SCAN relaxed the cells to zero pressure, though a cube keeps a shear stress of about 1 GPa, and aged them: it put a vacancy (neutral, and +2) or a proton at each O, or a hydride beside each metal atom, relaxed, undid that and relaxed again, and kept any form that was over 0.04 eV lower with no O–O or metal–metal bond. A wider search can still find lower ones. A sputtered or ALD film isn't made so, and its structure may differ.", "known_errors": "Against PySCF's r²SCAN with all electrons in 11 small molecules, the gradients at In, Ga and Zn were on average 10 to 12% too small with the usual potentials, and 2 to 4% with semicore ones, which free the next s and p shells. With either they were about 4% too small at O, and 3% too large at H. In four cells of amorphous InGaZnO₄, semicore potentials raised In's by 10%, Ga's by 9% and Zn's by 4%. No value here is corrected for that. In five defects' cells with the usual potentials, a cutoff of 600 eV or four k-points moved an element's in r²SCAN by under 1% on average. No larger cell was tried, and no second code has repeated a film.", "lab_check": "Against seven measured couplings of Zn, Ga and O in crystalline oxides and hydroxides, r²SCAN's median miss was 20%, which misses our bar of 15%, LAK's 20% and HSE06's 18%. r²SCAN's were 20 to 26% too small at three Ga, 43% at the one Zn, and up to 17% too large at three O. With semicore potentials, which we tried afterwards, its median miss was 18%. We found none at In or H, or in a film.", "series": "Quadrupole couplings: single H atoms in oxygen vacancies in amorphous InGaZnO₄ of low density (5.53 g/cm³)", "cell": {"name": "cell 7, site 147, from a later search", "atoms_with_no_defect": "In24 Ga24 Zn24 O96", "side_Å": 13.14, "film's_density_g/cm³": 5.53}, "charge": "−1", "hydrogen_is": "H on metal", "metals_about_the_vacant_site_in_the_perfect_film": "GaZn2", "atoms_within_4_Å_of_the_defect_or_described_below,_by_their_numbers_in_this_cell,_xyz_in_Å": "the vacant site: -1.62 1.58 1.38; H 167: 0.00 0.00 0.00; Ga 24: -2.71 2.00 2.23; Ga 36: 1.47 -0.16 -0.51; Zn 68: -2.55 0.35 0.50; O 121: -1.64 3.30 3.06; O 124: -0.26 -2.07 -1.43; In 19: -0.80 -0.37 -2.50; O 159: 2.46 0.69 0.78; O 94: 0.42 3.38 0.85; O 81: 1.40 0.38 -2.37; O 123: -2.56 -0.61 -1.19; Ga 39: -0.78 4.34 1.82; O 112: -1.99 -1.66 1.41; O 89: -0.95 1.68 -2.29; O 114: -1.26 -0.25 3.78; O 100: -3.58 1.36 3.75; O 125: -4.27 3.15 1.60; O 88: 2.50 -1.65 -1.02; Zn 64: 1.75 2.27 1.62; Zn 67: 2.27 -0.41 2.39; In 3: -2.06 -2.68 -0.49; Ga 44: -0.82 -1.80 2.80; O 79: -2.12 4.93 0.75; O 72: -4.73 0.02 0.82; O 99: 1.08 -1.91 2.81; Ga 27: 0.15 0.61 4.51; O 118: 1.52 1.17 3.38; Ga 25: 0.68 2.06 -3.20", "about_this_form": ["Its H is bonded as at charge +1, and metals nearby trap the two further electrons. Except in Ga-rich films with no In, such forms nearly always lie over their site's form at +1 in HSE06, even with the Fermi level at the conduction edge."], "nuclei": [{"nucleus": "²H of atom 167", "is": "an H on metal", "neighbours_(and_how_many_O_each_metal_has)": "Ga at 1.56 Å (3 O); nearest O at 2.53 and 2.67 Å", "C_Q_MHz": {"r²SCAN": 0.074, "LAK": 0.077, "HSE06": 0.075}, "η": {"r²SCAN": 0.13, "LAK": 0.14, "HSE06": 0.13}}, {"nucleus": "¹⁷O of atom 124", "is": "the most changed O within 4 Å", "neighbours_(and_how_many_O_each_metal_has)": "In at 2.05 Å (5 O), In at 2.08 Å (5 O), In at 2.13 Å (6 O)", "from_the_defect_Å": 2.53, "in_the_perfect_film": "Ga at 1.93 Å (4 O), In at 2.14 Å (5 O), In at 2.27 Å (6 O), In at 2.34 Å (6 O)", "moved_from_there_Å": 0.39, "in_the_perfect_film_in_r²SCAN": {"C_Q_MHz": -1.82, "η": 0.54}, "C_Q_MHz": {"r²SCAN": 5.53, "LAK": 5.17, "HSE06": 5.76}, "η": {"r²SCAN": 0.33, "LAK": 0.39, "HSE06": 0.3}}, {"nucleus": "⁷¹Ga of atom 36", "is": "the nearest metal to an H on metal", "neighbours": "O at 1.83, 1.88 and 1.94 Å; H at 1.56 Å; nearest metal Zn at 3.02 Å", "from_the_defect_Å": 1.56, "in_the_perfect_film": "O at 1.76, 1.83, 1.87 and 1.93 Å; nearest metal In at 3.01 Å", "moved_from_there_Å": 0.51, "in_the_perfect_film_in_r²SCAN": {"C_Q_MHz": -27.1, "η": 0.34}, "C_Q_MHz": {"r²SCAN": 33.4, "LAK": 33.3, "HSE06": 34.4}, "η": {"r²SCAN": 0.56, "LAK": 0.57, "HSE06": 0.56}}, {"nucleus": "⁷¹Ga of atom 24", "is": "a metal with a share of the trapped electrons", "neighbours": "O at 1.87, 1.87 and 2.04 Å; nearest metal Zn at 2.40 Å", "from_the_defect_Å": 1.45, "in_the_perfect_film": "O at 1.80, 1.82, 1.84 and 1.93 Å; nearest metal Ga at 2.98 Å", "moved_from_there_Å": 0.51, "s_electrons_gained_in_r²SCAN": 0.12, "in_the_perfect_film_in_r²SCAN": {"C_Q_MHz": 16.9, "η": 0.66}, "C_Q_MHz": {"r²SCAN": -29.7, "LAK": -30.8, "HSE06": -31.1}, "η": {"r²SCAN": 0.8, "LAK": 0.78, "HSE06": 0.79}}, {"nucleus": "⁶⁷Zn of atom 68", "is": "a metal with a share of the trapped electrons", "neighbours": "O at 1.95, 2.23 and 2.27 Å; nearest metal Ga at 2.40 Å", "from_the_defect_Å": 1.78, "in_the_perfect_film": "O at 1.87, 1.92, 2.09 and 2.15 Å; nearest metal In at 3.03 Å", "moved_from_there_Å": 0.21, "s_electrons_gained_in_r²SCAN": 0.1, "in_the_perfect_film_in_r²SCAN": {"C_Q_MHz": -31.5, "η": 0.34}, "C_Q_MHz": {"r²SCAN": -36.8, "LAK": -37.5, "HSE06": -38.6}, "η": {"r²SCAN": 0.14, "LAK": 0.14, "HSE06": 0.12}}], "other_atoms_within_4_Å": {"columns": "the atom (and its neighbours), its distance from the defect in Å, C_Q in MHz in the perfect film in r²SCAN, the same here in r²SCAN, LAK and HSE06, and η here in r²SCAN", "rows": ["O 121 (Ga2Zn) 2.40 4.07 4.15 3.80 4.40 0.76", "In 19 (5 O, was 6 O) 2.65 -281 -302 -299 -320 0.53", "O 159 (GaZn2) 2.67 5.07 3.98 3.78 4.04 0.62", "O 94 (GaZn2, was InGaZn2) 2.76 2.87 4.94 4.66 5.10 0.42", "O 81 (InGa3) 2.78 3.85 2.56 2.35 2.72 0.59", "O 123 (In3Zn) 2.89 -2.65 -2.41 -2.29 -2.50 0.59", "Ga 39 (4 O) 2.91 15.0 -8.7 -8.6 -9.4 0.73", "O 112 (In2GaZn) 2.95 -4.02 3.55 -3.37 3.73 1.00", "O 89 (InGaZn) 2.99 3.98 4.57 4.26 4.77 0.10", "O 114 (InGa2) 3.04 5.48 5.01 4.73 5.18 0.33", "O 100 (InGa2) 3.09 4.80 5.17 4.78 5.41 0.50", "O 125 (InGa2) 3.09 5.99 5.67 5.28 5.90 0.56", "O 88 (InGa2) 3.16 5.50 5.55 5.16 5.74 0.23", "Zn 64 (4 O) 3.29 19.1 28.8 29.4 29.4 0.73", "Zn 67 (4 O) 3.32 9.5 15.2 15.6 15.7 0.94", "In 3 (6 O) 3.41 149 140 137 146 0.21", "Ga 44 (4 O) 3.43 -18.3 -16.4 -16.5 -17.2 0.11", "O 79 (InGa2) 3.44 5.37 5.38 4.98 5.60 0.13", "O 72 (In2Zn2) 3.53 -2.17 -3.35 -3.14 -3.62 0.65", "O 99 (InGaZn, was In2GaZn) 3.57 -2.72 3.91 3.57 4.08 0.72", "Ga 27 (4 O) 3.72 12.2 -13.8 -13.8 -14.4 0.47", "O 118 (InGaZn2) 3.74 1.13 2.73 2.41 2.95 0.25", "Ga 25 (5 O, was 6 O) 3.87 30.0 -27.7 -27.9 -28.8 0.83"]}, "run_times": ["r²SCAN ground state, with core levels and field gradients, in VASP, 2 runs (168 atoms): 681 to 713 s each on 16 vCPUs (AMD EPYC, Intel Xeon).", "LAK ground state, with core levels and field gradients, in VASP (168 atoms): 903 s on 16 vCPUs (AMD EPYC).", "HSE06 ground state, with core levels and field gradients, in VASP (168 atoms): 2,206 s on 16 vCPUs (Intel Xeon)."]}